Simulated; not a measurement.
{"formula": "YbMgCdP2", "space_group": "P3m1", "property": "band gap", "method": {"name": "HSE06, without phonons or spin–orbit coupling, but for the values that name the coupling", "program": "dft", "known_error": "In our tests on two compounds of divalent ytterbium, HSE06's gap without spin–orbit coupling was 0.3 and 0.85 eV narrower than the measured one."}, "notes": ["The change that spin–orbit coupling makes to the gap is from HSE06 made self-consistent with it.", "HSE06 puts ytterbium's filled 4f levels too high, so a gap that starts from them is too narrow, and far too narrow with the coupling.", "The remaining notes are on the crystal's structure and ground state.", "r²SCAN binds trivalent Yb too weakly, by about 0.6 eV for each Yb atom beyond its usual error, and divalent YbCl₂ by 0.4, in our tests against measurement.", "r²SCAN puts ytterbium's filled 4f states too high, so the real gap may be much wider than r²SCAN's."], "values": {"band_gap_eV": 1.26, "gap_type": "indirect", "valence_top_at": "Γ", "conduction_bottom_at": "M", "least_direct_gap_eV": 1.47, "least_direct_gap_at": "Γ", "band_gap_with_spin_orbit_eV": 0.93, "least_direct_gap_with_spin_orbit_eV": 1.15}, "structure": {"cell": {"a": 4.239, "c": 6.842}, "sites": [["Yb", "1a", 0, 0, 0], ["Mg", "1b", "1/3", "2/3", 0.3657], ["Cd", "1c", "2/3", "1/3", 0.6389], ["P", "1b", "1/3", "2/3", 0.764], ["P", "1c", "2/3", "1/3", 0.2446]], "relaxed_in": "r²SCAN", "starting_structure": "a calculated one from the Open Quantum Materials Database"}, "ground_state": {"method": "r²SCAN", "program": "dft", "energy_above_hull_meV_per_atom": 0, "band_gap_eV": 0.11, "band_gap_with_spin_orbit_eV": 0.0, "magnetic_order": "none"}, "notes_on_the_results": {"notes": ["The remaining notes are on the crystal's structure and ground state.", "Spin–orbit coupling takes the ground state's density of states at the Fermi level from 0.00 to 1.45 per eV per atom."]}, "run_times": {"this_property": ["HSE06 single point with band energies (5 atoms, 196 k-points, bands at 5 k-points): 66 s on 16 vCPUs (Intel Xeon).", "HSE06+SOC single point with band energies (5 atoms, 196 k-points, bands at 1 k-point): 2.5 min on 16 vCPUs (Intel Xeon).", "Together these used 58 vCPU-minutes."]}}